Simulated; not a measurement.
{"formula": "BaSr2O3", "space_group": "Immm", "property": "point defect", "of": {"defect": "Li on Sr's site"}, "method": {"name": "r²SCAN supercell at one k-point, searched from several starting structures in PBEsol, corrected for its size, and set against HSE06's band edges", "program": "VASP 6.6.1, with our DFT code for the band edges and the permittivity, and pydefect 0.10.1 for the correction", "known_error": "Twenty-four acceptors' levels were 0.26 eV from measured ones on average, and mostly too deep, and localised holes were up to 0.8 eV too deep; formation energies were 0.5 eV off for Schottky and Frenkel pairs, nearly all in halides, and a like calculation of neutral oxygen vacancies was 0.8 eV off."}, "notes": ["Charges from +1 to −1 were calculated, in a supercell of 54 atoms whose images lie 11.2 Å apart. There, at one mean-value k-point, away from Γ, VASP relaxed eleven defect structures with PBEsol, and then, with r²SCAN, the best at each charge that the defect held. A relaxation stops, often at its first step in the second functional, once it is predicted to gain under 4 meV more in the first or 8 meV in the second, and that gain is counted. One that runs out of steps may have up to 50 meV left. The size correction (after Kumagai and Oba) uses a static permittivity of 24 to 33 by axis.", "The remaining notes are on the crystal's structure and ground state.", "The gap in r²SCAN is typically 20 to 30% too narrow, by our tests."], "caution": "Some of these results are doubtful; see the notes after them.", "values": {"host_band_gap_eV": 3.92, "stable_charges": [0, -1], "further_charges_may_be_stable": true, "transition_levels": [{"charges": "0/-1", "above_valence_band_eV": 0.51, "below_conduction_band_eV": 3.41}], "formation_energy_with_fermi_level_at_valence_band_top_eV": {"+1": 2.05, "0": 1.73, "-1": 2.24}, "formation_energy_with_fermi_level_in_mid_gap_eV": 0.28, "growth_for_these_energies": {"favours_the_defect": "most", "chemical_potentials_from_elements_at_0_K_eV": {"Li": -2.42, "Sr": -4.85}, "in_equilibrium_with": ["the phases into which the crystal would decompose, in its place", "O₂ gas at 1000 K and 1 bar", "solid SrO from the Materials Project", "solid Li₂O from the Materials Project"]}, "unpaired_electrons": {"0": 1, "-1": 0}, "capture_of_a_carrier": {"charge_before": 0, "captures": "electron", "zero_phonon_line_eV": 3.41, "relaxation_energy_eV": 0.79, "mean_phonon_energy_meV": 39, "huang_rhys_factor": 20.3, "classical_barrier_to_nonradiative_capture_eV": 2.18, "emission_peak_if_radiative_eV": 2.62, "emission_width_at_300_K_eV": 0.52}}, "structure": {"cell": {"a": 3.726, "b": 5.301, "c": 11.267}, "sites": [["Ba", "2a", 0, 0, 0], ["Sr", "4i", 0, 0, 0.3316], ["O", "2d", 0.5, 0, 0.5], ["O", "4j", 0.5, 0, 0.1783]], "relaxed_in": "r²SCAN", "starting_structure": "a calculated one from the Alexandria database"}, "ground_state": {"method": "r²SCAN", "program": "our DFT code", "energy_above_hull_meV_per_atom": 25, "magnetic_order": "none"}, "notes_on_the_results": {"notes": ["Aligned by the mean electrostatic potential, HSE06's valence-band top lies 0.75 eV below r²SCAN's, and its conduction-band bottom 0.34 eV above r²SCAN's, whose gap is 2.84 eV with the supercell's settings. Unless it is said below, a deep level stays put while those edges move, so its depth changes by that edge's shift.", "At the level (0/−1) the hole is localised on a single O (one with 2 Ba and 3 Sr neighbours), though it is at the point of spreading. Its energy is taken from the orbital that it empties, in the distorted cell with that orbital filled, since r²SCAN would spread it out, and moves with the valence-band top from r²SCAN to HSE06. It isn't known whether the defect can turn positive, since no starting structure put a second hole into the first one's distortion.", "At a charge of −1, it has 3 O at 2.10 to 2.21 Å, where Sr had 6 O at 2.54 to 2.66 Å (of which 3 O are now 3.42 to 3.45 Å away), and lies 0.8 Å off the site. At a charge of 0 the defect has the localised hole. 72% of its orbital is on one O, with 7% on another O and 13% in all on two Ba, up to 5.2 Å away. The first O's 3 bonds to Sr, of 2.43 to 2.66 Å, lengthen by between 0.07 and 0.22 Å, and its 2 bonds to Ba, of 2.60 Å, lengthen by 0.02 Å.", "At a charge of +1 it or the atoms near it can rearrange, but the best such structure that was found misses being stable by 0.32 eV where it comes nearest: it has 3 O at 1.91 to 2.47 Å, where Sr had 6 O at 2.54 to 2.66 Å (of which 3 O are now 2.92 to 3.13 Å away), and lies 0.6 Å off the site, and one O atom has moved 2.6 Å off its site, and two O have formed a bond of 1.50 Å.", "These energies put the crystal 25 meV per atom above its competing phases of other formulas, which is within the functional's error, so it is taken as level with them, which narrows the chemical potentials' range or fixes them.", "At a charge of 0 the defect can capture an electron from the conduction-band bottom, which frees 3.41 eV. The atoms then move, by 2.2 amu^½ Å in mass-weighted distance, and give 0.79 eV to phonons, so the emission peaks at 2.62 eV. Of that relaxation, 0.41 eV is the correction for the cell's size, mostly for the ions' polarisation beyond it. The motion and its forces are only those within the cell. By the forces that set off that motion, the phonons' mean energy is 39 meV, and so the Huang–Rhys factor is 20. That makes the band 0.41 eV wide at half its height in the cold, and 0.52 eV at 300 K. The two states' parabolas cross 2.2 eV up, which is the classical barrier to capture without light. Any error in HSE06's gap passes into these energies. Stiff modes rule the phonons' mean energy, so the Huang–Rhys factor is a lower bound. In our tests in GaN, this method's emission peaks were 0.15 to 0.9 eV too low.", "By this method a hole also traps itself in the perfect crystal, by 0.24 eV, so no more than the rest of its depth binds it to the defect.", "O₂ is taken as no richer than at 1000 K and 1 bar, and all else is at 0 K. With the Fermi level less than 1.68 eV below the conduction-band bottom its energy is below zero, so it would form until it had pushed the Fermi level back.", "Only the nearest neighbours are listed, so longer bonds may be left out. HSE06 often makes so wide a gap too narrow, by a few tenths of an eV or, in the widest, by over 2 eV, so levels may lie further from one edge or both than is given, and one just inside the true gap may be missed. The edges' error also passes into the formation energies of charged states, and of those with a shallow or localised carrier.", "Another form of this crystal is 4 meV per atom lower, so this one may be unstable to a distortion that this supercell can't hold."]}, "run_times": {"this_property": ["Our DFT code, r²SCAN single point (6 atoms, 72 k-points): 7 s on 4 vCPUs (AMD EPYC).", "Our DFT code, HSE06 single point with band energies (6 atoms, 72 k-points, bands at 1 k-point): 9 s on 16 vCPUs (AMD EPYC).", "Our DFT code, r²SCAN single point with band energies (6 atoms, 243 k-points, bands at 4 k-points): 8 s on 4 vCPUs (AMD EPYC).", "Our DFT code, r²SCAN DFPT Γ-point phonons, permittivity and Born charges with their ground state (6 atoms, 135 k-points, further k-points of its own for the field's response): 19 s on 16 vCPUs (AMD EPYC).", "pydefect, finite-size charge corrections, 19 runs: 2 to 5 s each on 4 vCPUs, summing to 57 s.", "Its runs, timed or not, include those on the perfect crystal, and any on an element, but not those behind its hull of competing phases."]}}